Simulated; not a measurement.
{"formula": "Ba6AuP2I3", "space_group": "C2/m", "property": "plasma frequency and Fermi velocity", "method": {"name": "r²SCAN+rVV10", "program": "The DFT code and BoltzTraP2 26.3.1", "known_error": "In our tests on 28 metals, its plasma frequencies missed the measured ones by 13% in the median and were mostly too high, most of all in the magnets Fe and FeSn, at 1.7 and 2.6 times the measured."}, "notes": ["BoltzTraP2 interpolated the bands from 911 irreducible k-points. The sums over the Fermi surface are at 300 K, without spin–orbit coupling, averaged over magnetic domains. The plasma frequency is Drude's, unscreened. All electrons are taken to have one mean free path λ, which isn't calculated. Correlations that make electrons heavier are left out.", "These are the figures of the magnetic order that is given, and can change much with that order.", "The remaining notes are on the crystal's structure and ground state.", "The ground state's band edges weren't searched for again with spin–orbit coupling, so its gap with that may be too wide. The ground state's two gaps alone don't show whether spin–orbit coupling has inverted the bands."], "caution": "Some of these results are doubtful; see the notes after them.", "structure": {"cell": {"a": 8.228, "b": 14.146, "c": 8.738, "beta": 108.43}, "sites": [["Ba", "4i", 0.2748, 0, 0.7925], ["Ba", "8j", 0.238, 0.1701, 0.2043], ["Au", "2a", 0, 0, 0], ["P", "4g", 0, 0.3332, 0], ["I", "2d", 0, 0.5, 0.5], ["I", "4h", 0, 0.1677, 0.5]], "relaxed_in": "r²SCAN+rVV10", "starting_structure": "a calculated one from the Alexandria database"}, "values": {"plasma_frequency_eV": 0.21, "rms_fermi_velocity_1e5_m_per_s": 1.24, "resistivity_times_mean_free_path_1e-16_ohm_m2": null, "lowest_plasma_frequency_eV": 0.21, "highest_plasma_frequency_eV": 0.22, "resistivity_times_mean_free_path_along_best_axis_1e-16_ohm_m2": null, "resistivity_times_mean_free_path_along_worst_axis_1e-16_ohm_m2": null}, "ground_state": {"method": "r²SCAN+rVV10", "program": "dft", "energy_above_hull_meV_per_atom": 39, "magnetic_order": "antiferromagnetic"}, "notes_on_the_results": {"notes": ["The plasma frequency is 0.22 eV at 16° from [10−1] and 0.21 across that direction, with a root mean square of 0.21. On their own k-mesh, these sums have 0.045 states per eV and atom at the Fermi level.", "The resistivity times λ is 1900 × 10⁻¹⁶ Ω m² at 5° from the normal to the ab plane and 1400 across that direction, with a harmonic mean of 1600. A product of over 999 isn't given as a value, since it is only rough, and the k-mesh's noise can make it far too low.", "In this method it has few carriers, whose number rests on a slight overlap of the bands, so these figures are only rough.", "The remaining notes are on the crystal's structure and ground state.", "Each spin is spread over several atoms or lies between them. The spin density's absolute value adds up to 1.92 μB per formula unit, and the moments within atomic spheres, without their signs, to 0.44. The state that counts as parallel spins has a net moment of 2.00 μB per formula unit. DFT often gives a metal weak moments that the real one lacks, so this one's may not be real.", "In its magnetic order, a distortion strains the crystal by up to 1.5% and shifts atoms by up to 0.07 Å, which is averaged out in the structure that is given.", "The ground state's bands, in r²SCAN+rVV10, touch or overlap only slightly, and that functional can close a real gap."]}, "run_times": {"this_property": ["r²SCAN+rVV10 single point with band energies, 7 runs (24 atoms, 96 k-points, spin-polarised): from 2.2 min (bands at 46 k-points) to 15 min (bands at 911 k-points) on 16 vCPUs (Intel Xeon), summing to 59 min.", "BoltzTraP2, band interpolation and Boltzmann transport, 4 runs (24 atoms, 12 bands): from 5 s (46 irreducible k-points) to 5 s (911 irreducible k-points) on 16 vCPUs (AMD EPYC), summing to 20 s.", "Together these used 16 vCPU-hours."]}}